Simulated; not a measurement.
{"formula": "C14H18Cl2N2O2Pd", "space_group": "P2_1/c", "property": "electric field gradients and quadrupole couplings", "method": {"name": "r²SCAN+rVV10", "program": "dft", "known_error": "In our tests on 74 crystals, 83 quadrupole couplings of various elements lay typically 10% from the measured ones, and within 25% four times in five, though small ones can be far off."}, "notes": ["The gradients are for atoms at rest. Vzz is the tensor's principal value of largest size. A coupling is the size of eQVzz/h, for the isotope's tabulated quadrupole moment Q (Stone, IAEA, INDC(NDS)-0833, 2021). A site's number counts its element's sites in the structure's order.", "Our tests had no ²H, and no ¹⁴N in a molecule. Where water or a CH₃, NH₃ or NH₄ group turns, a measured coupling is an average, and can be far smaller.", "The remaining notes are on the crystal's structure and ground state.", "In a crystal of molecules, the gap in r²SCAN+rVV10 was typically 35 to 45% narrower than by G₀W₀ in our tests."], "structure": {"cell": {"a": 4.744, "b": 5.906, "c": 27.047, "beta": 94.05}, "sites": [["N", "4e", 0.1239, 0.2104, 0.9449], ["H", "4e", -0.009, 0.0256, 0.2511], ["H", "4e", 0.0159, 0.5196, 0.8164], ["H", "4e", 0.0168, 0.0946, 0.1253], ["H", "4e", 0.18, 0.1352, 0.46], ["H", "4e", 0.2173, 0.0637, 0.5713], ["H", "4e", 0.2688, 0.6448, 0.7783], ["H", "4e", 0.3027, 0.1365, 0.9336], ["H", "4e", 0.3875, 0.049, 0.1944], ["H", "4e", 0.4158, 0.6098, 0.8614], ["Pd", "2a", 0, 0, 0], ["C", "4e", 0.0883, 0.7352, 0.5949], ["C", "4e", 0.1358, 0.0036, 0.2837], ["C", "4e", 0.1393, 0.5605, 0.6292], ["C", "4e", 0.2518, 0.5698, 0.0986], ["C", "4e", 0.3467, 0.5848, 0.6674], ["C", "4e", 0.4604, 0.5441, 0.137], ["C", "4e", 0.4947, 0.2157, 0.3279], ["O", "4e", 0.3039, 0.2035, 0.2881], ["Cl", "4e", 0.3101, 0.7339, 0.9725]], "relaxed_in": "r²SCAN+rVV10", "starting_structure": "a measured one from the Crystallography Open Database"}, "values": {"sites": {"N": {"Vzz_1e21_V_per_m2": -3.73, "asymmetry": 0.78, "isotope": "14N", "quadrupole_coupling_size_MHz": 1.85, "highest_NQR_line_MHz": 1.74}, "H1": {"Vzz_1e21_V_per_m2": 2.79, "asymmetry": 0.08, "isotope": "2H", "quadrupole_coupling_size_MHz": 0.193, "highest_NQR_line_MHz": 0.149}, "H2": {"Vzz_1e21_V_per_m2": 2.67, "asymmetry": 0.08, "isotope": "2H", "quadrupole_coupling_size_MHz": 0.184, "highest_NQR_line_MHz": 0.142}, "H3": {"Vzz_1e21_V_per_m2": 2.85, "asymmetry": 0.07, "isotope": "2H", "quadrupole_coupling_size_MHz": 0.197, "highest_NQR_line_MHz": 0.151}, "H4": {"Vzz_1e21_V_per_m2": 3.03, "asymmetry": 0.09, "isotope": "2H", "quadrupole_coupling_size_MHz": 0.209, "highest_NQR_line_MHz": 0.162}, "H5": {"Vzz_1e21_V_per_m2": 2.8, "asymmetry": 0.08, "isotope": "2H", "quadrupole_coupling_size_MHz": 0.194, "highest_NQR_line_MHz": 0.149}, "H6": {"Vzz_1e21_V_per_m2": 2.68, "asymmetry": 0.09, "isotope": "2H", "quadrupole_coupling_size_MHz": 0.185, "highest_NQR_line_MHz": 0.143}, "H7": {"Vzz_1e21_V_per_m2": 3.38, "asymmetry": 0.09, "isotope": "2H", "quadrupole_coupling_size_MHz": 0.233, "highest_NQR_line_MHz": 0.18}, "H8": {"Vzz_1e21_V_per_m2": 2.88, "asymmetry": 0.06, "isotope": "2H", "quadrupole_coupling_size_MHz": 0.199, "highest_NQR_line_MHz": 0.152}, "H9": {"Vzz_1e21_V_per_m2": 2.93, "asymmetry": 0.08, "isotope": "2H", "quadrupole_coupling_size_MHz": 0.203, "highest_NQR_line_MHz": 0.156}, "Pd": {"Vzz_1e21_V_per_m2": null}, "C1": {"Vzz_1e21_V_per_m2": -2.69, "asymmetry": 0.24}, "C2": {"Vzz_1e21_V_per_m2": 4.51, "asymmetry": 0.11}, "C3": {"Vzz_1e21_V_per_m2": 2.56, "asymmetry": 0.16}, "C4": {"Vzz_1e21_V_per_m2": 2.78, "asymmetry": 0.13}, "C5": {"Vzz_1e21_V_per_m2": 2.07, "asymmetry": 0.27}, "C6": {"Vzz_1e21_V_per_m2": 1.98, "asymmetry": 0.2}, "C7": {"Vzz_1e21_V_per_m2": -3.41, "asymmetry": 0.2}, "O": {"Vzz_1e21_V_per_m2": 17.3, "asymmetry": 0.75, "isotope": "17O", "quadrupole_coupling_size_MHz": 10.7, "highest_NQR_line_MHz": 2.95}, "Cl": {"Vzz_1e21_V_per_m2": 15.8, "asymmetry": 0.12, "Vzz_axis": "towards a neighbouring Pd", "isotope": "35Cl", "quadrupole_coupling_size_MHz": 31.3, "highest_NQR_line_MHz": 15.7}}}, "ground_state": {"method": "r²SCAN+rVV10", "program": "dft", "energy_above_hull_meV_per_atom": 201, "magnetic_order": "none"}, "notes_on_the_results": {"notes": ["In 10²¹ V/m², Vzz comes out as −11.8 (asymmetry 0.34) at Pd. That isn't given as a value, since it's what is left of large parts that cancel, on which our codes have disagreed.", "Among the atoms of Cl, Vzz lies along 2 different directions.", "By Löwdin's projections, Cl's p orbital along the axis of Vzz holds 1.67 electrons, and the two across it 1.94 each on average. These counts move charge from anions to cations, so they compare only between sites with like neighbours, and to about 0.03 electron. In our tests such counts followed large changes of a gradient, but not always those of about 10%."]}, "run_times": {"this_property": ["r²SCAN+rVV10 single point with electric field gradients (78 atoms, 56 k-points): 13 s on 16 vCPUs (AMD EPYC).", "r²SCAN+rVV10 single point (78 atoms, 56 k-points): 40 s on 16 vCPUs (Intel Xeon).", "Together these used 14 vCPU-minutes."]}}